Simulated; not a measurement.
{"formula": "RuP3", "space_group": "P-1", "property": "lattice thermal conductivity", "of": {"temperature_K": 300}, "method": {"name": "the phonons' Boltzmann equation with three-phonon, four-phonon and isotope scattering, and wave-like tunnelling between branches, on forces from r²SCAN", "program": "The DFT code, phono3py 4.13 and FourPhonon 1.3, with our own scripts for the force constants", "known_error": "In our test of r²SCAN near 300 K on 44 crystals that are bonded in three dimensions, it lay typically 13% above single crystals' measured values and 50% above polycrystals', and one in ten was off by a factor of 2."}, "notes": ["The conductivity is a mean over directions, for the perfect lattice as it is at 0 K, whether or not that survives to this temperature.", "The force constants were fitted to the forces in 142 randomly displaced supercells, with Born charges found by perturbation theory with r²SCAN.", "The strongest bonds set the cubic forces' share, which says little of a loosely held atom.", "The carriers' medians are weighted by the heat that each mode carries, and that of the free path needn't be the product of the other two. These medians follow whichever modes still carry the heat, so more scattering can raise them.", "Branches are counted from the lowest at each wavevector.", "The phonons' mesh has 405 wavevectors, and a listed mode's share of the heat is that of all its equivalent wavevectors together. The modes nearest Γ also stand for the longer waves that the mesh misses, so their shares, and those of the lowest frequencies, depend on the mesh.", "The grains' walls are taken to scatter every phonon. The values by axis within one grain have the bulk crystal's tunnelling.", "An element's sites are numbered in the order in which the structure lists them.", "Wavevectors q are in the reciprocal axes of the conventional cell.", "The remaining notes are on the crystal's structure and ground state.", "The gap in r²SCAN is typically 20 to 30% too narrow, by our tests."], "values": {"conductivity_W_per_m_K": 32, "conductivity_by_axis_W_per_m_K": {"a": 35, "b": 33, "c": 30}, "isotopically_pure_conductivity_W_per_m_K": 34, "conductivity_in_100_nm_grains_W_per_m_K": 14, "conductivity_by_axis_within_one_100_nm_grain_W_per_m_K": {"a": 15, "b": 14, "c": 13}, "frequency_below_which_heat_is_carried_in_100_nm_grains_cm-1": {"50%": 128, "90%": 237}, "percent_of_heat_by_the_lowest_three_branches_in_100_nm_grains": 65, "lattice_thermal_diffusivity_mm2_per_s": 15, "isochoric_heat_capacity_MJ_per_m3_K": 2.2, "heat_carriers": {"median_free_path_nm": 150, "median_speed_km_per_s": 4.4, "median_lifetime_ps": 31, "percent_of_heat_capacity_that_carries_half_the_heat": 1.2}, "frequency_below_which_heat_is_carried_cm-1": {"50%": 96, "90%": 180}, "percent_of_heat_by_frequency_cm-1": {"0 to 50": 16, "50 to 75": 18, "75 to 100": 18, "100 to 125": 18, "125 to 150": 12, "150 to 175": 7, "175 to 200": 3, "200 to 225": 2, "225 to 250": 2, "over 250": 3}, "percent_of_heat_by_branch": {"1": 38, "2": 23, "3": 20, "4": 4, "5": 2, "6": 1, "7 to 48": 10}, "modes_that_carry_the_most_heat": [{"branch": 1, "at": "q = (1/9, 0, 0)", "equivalent_wavevectors": 2, "frequency_cm-1": 28, "speed_km_per_s": 4.3, "lifetime_ps": 370, "percent_of_heat": 2.8}, {"branch": 1, "at": "q = (0, 1/9, 0)", "equivalent_wavevectors": 2, "frequency_cm-1": 30, "speed_km_per_s": 4.7, "lifetime_ps": 290, "percent_of_heat": 2.7}, {"branch": 2, "at": "q = (1/9, 0, 0)", "equivalent_wavevectors": 2, "frequency_cm-1": 31, "speed_km_per_s": 4.6, "lifetime_ps": 220, "percent_of_heat": 2.0}, {"branch": 3, "at": "q = (0, 1/9, 0)", "equivalent_wavevectors": 2, "frequency_cm-1": 57, "speed_km_per_s": 8.2, "lifetime_ps": 56, "percent_of_heat": 1.6}, {"branch": 3, "at": "q = (1/9, 0, 0)", "equivalent_wavevectors": 2, "frequency_cm-1": 56, "speed_km_per_s": 8.1, "lifetime_ps": 53, "percent_of_heat": 1.4}, {"branch": 1, "at": "q = (0, 0, 1/5)", "equivalent_wavevectors": 2, "frequency_cm-1": 41, "speed_km_per_s": 4.6, "lifetime_ps": 120, "percent_of_heat": 1.3}, {"branch": 1, "at": "q = (0, 1/9, 1/5)", "equivalent_wavevectors": 2, "frequency_cm-1": 44, "speed_km_per_s": 4.9, "lifetime_ps": 98, "percent_of_heat": 1.1}, {"branch": 1, "at": "q = (1/9, 1/9, 0)", "equivalent_wavevectors": 2, "frequency_cm-1": 40, "speed_km_per_s": 4.9, "lifetime_ps": 120, "percent_of_heat": 1.1}], "heat_capacity_weighted_anharmonic_linewidth_percent_of_frequency": 0.24, "cubic_forces_at_classical_thermal_displacements_percent_of_harmonic": 11, "four_phonon_percent_of_heat_carrying_phonons_scattering": 1, "tunnelling_percent_of_conductivity": 0}, "structure": {"cell": {"a": 5.895, "b": 5.953, "c": 8.118, "alpha": 68.66, "beta": 70.26, "gamma": 72.78}, "sites": [["Ru", "2i", 0.2232, 0.3664, 0.0437], ["Ru", "2i", 0.2726, 0.0699, 0.6278], ["P", "2i", 0.1604, 0.7815, 0.3424], ["P", "2i", 0.1774, 0.6619, 0.7658], ["P", "2i", 0.1825, 0.0519, 0.9409], ["P", "2i", 0.3068, 0.4713, 0.5521], ["P", "2i", 0.3297, 0.0814, 0.3195], ["P", "2i", 0.3476, 0.6832, 0.0855]], "relaxed_in": "r²SCAN", "starting_structure": "a calculated one from the Materials Project"}, "ground_state": {"method": "r²SCAN", "program": "dft", "energy_above_hull_meV_per_atom": 0, "magnetic_order": "none"}, "notes_on_the_results": {"notes": ["The conductivity would be 1% higher without four-phonon scattering, and 1% higher in the relaxation-time approximation.", "Our own correction for the longest sound waves, which phono3py's mesh samples poorly, gives 13% of the conductivity.", "By the fitted force constants, the lowest optical mode at Γ is 156 cm⁻¹, with 64% of its kinetic energy on Ru (39% on Ru2 and 25% on Ru1) and 36% on P (10% on P2); and the lowest mode of the waves that double the cell, at q = (0, 0, 1/2), is 93 cm⁻¹, moving the atoms mostly along a, with 58% of its kinetic energy on Ru (51% on Ru1) and 42% on P (15% on P3 and 13% on P6).", "A separate calculation of its harmonic spectrum, by frozen waves, found no imaginary mode at its own wavevectors."]}, "run_times": {"this_property": ["Drawing of randomly displaced supercells: 2 s on 4 vCPUs (Intel Xeon).", "r²SCAN single point, 140 runs: from 8 s (48 atoms, 2×2×2 k-mesh) to 24 s (80 atoms, 12 k-points) on 16 vCPUs, summing to 33 min.", "r²SCAN single point, 6 runs (48 atoms, 6 k-points): 18 to 20 s each on 4 vCPUs (AMD EPYC), summing to 1.9 min.", "r²SCAN DFPT permittivity and Born charges with their ground state (16 atoms, 112 k-points, further k-points of its own for the field's response): 85 s on 16 vCPUs (AMD EPYC).", "phono3py and FourPhonon, phonon Boltzmann transport with three-phonon scattering and randomly sampled four-phonon processes, after a fit of force constants to given forces (16 atoms, 405 three-phonon q-points): 8.8 min on 16 vCPUs (Intel Xeon).", "Together these used 12 vCPU-hours."]}}